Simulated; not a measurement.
{"formula": "SmAlO3", "space_group": "Pnma", "property": "relaxed structure and ground state", "method": {"name": "HSEsol", "program": "our DFT code", "in_general": "The crystal is relaxed with density functional theory in our DFT code, a plane-wave PAW code, using HSEsol, a hybrid of PBEsol with a quarter of exact exchange at short range, with spin. DFT starts from a learned potential's guess (PET-MAD or PET-OMat) where that lies near the starting structure, and from the starting structure too where the guess goes far. A few collinear magnetic orders are tried wherever a moment survives, and the relaxation keeps the starting symmetry unless such an order lowers it. All this is at 0 K, for perfectly ordered crystals, without zero-point energy, spin–orbit coupling, a Hubbard U or long-range dispersion forces. Here r²SCAN relaxes each crystal first and searches its magnetic orders. HSEsol then relaxes it again on a coarser k-mesh, and its energy is corrected to the usual mesh by the change that r²SCAN shows between the two. In HSE06, where we tested it, that leaves an error of about 2 meV per atom in an insulator, and up to 20 in a metal. Where both functionals give a crystal no moments and a gap of over 0.15 eV, and r²SCAN shows that the coarser mesh displaces its structure, that is corrected in the same way.", "caveats": ["Holding 4f in the core can leave false steps in formation energy against La and Lu, which keep it in the valence. We haven't measured them in HSEsol. A frozen 4f shell overstates the lanthanides' contraction. In our r²SCAN tests against measured cells, insulators' volumes were typically 2% too large with Pr or Nd and 1 to 2% too small with Dy to Tm, against 0.5% too large with Y, La or Lu.", "HSEsol keeps HSE06's screening length, which HSE06's authors chose partly by its agreement with 13 solids' measured band gaps, and this crystal may have been among them.", "Our PAW files hold the 4f electrons of Sm in the core, as those of a trivalent ion, so its 4f moments and levels are left out unless a method treats that shell by name."]}, "notes": ["Sm is calculated as trivalent, with its 4f electrons held in the core, so their moment and levels are left out. Its PAW file is pslibrary's, regenerated by Quantum ESPRESSO 7.5's atomic code with an added f projector that was set by agreement with VASP.", "Holding 4f in the core can leave false steps in formation energy against La and Lu, which keep it in the valence. We haven't measured them in HSEsol. A frozen 4f shell overstates the lanthanides' contraction. In our r²SCAN tests against measured cells, insulators' volumes were typically 2% too large with Pr or Nd and 1 to 2% too small with Dy to Tm, against 0.5% too large with Y, La or Lu."], "structure": {"cell": {"a": 5.254, "b": 7.405, "c": 5.239}, "sites": [["Sm", "4c", 0.0318, 0.25, 0.4924], ["Al", "4a", 0, 0, 0], ["O", "4c", 0.489, 0.25, 0.5683], ["O", "8d", 0.2213, 0.5366, 0.722]], "relaxed_in": "HSEsol", "starting_structure": "a measured one from the Crystallography Open Database", "before_relaxation": {"space_group": "Pnma", "cell": {"a": 5.29, "b": 7.474, "c": 5.291}, "sites": [["Sm", "4c", 0.024, 0.25, 0.495], ["Al", "4a", 0, 0, 0], ["O", "4c", 0.4903, 0.25, 0.5644], ["O", "8d", 0.223, 0.5335, 0.7234]]}}, "values": {"volume_Å3_per_atom": 10.19, "density_g_per_cm3": 7.34, "formation_energy_eV_per_atom": -3.552, "band_gap_eV": 6.26, "least_direct_gap_eV": 6.26, "magnetic_order_without_4f_moments": "none"}, "measured": ["Measured at an unlisted temperature: a = 5.290 Å, b = 7.474 Å and c = 5.291 Å (Marezio et al., Journal of Solid State Chemistry 4, 11, 1972; COD 1524853). The relaxed volume is 2.6% smaller. In the measured cell, the relaxed fractional coordinates put every atom within 0.05 Å of its measured place."], "notes_on_the_results": {"notes": ["Relaxed SmAlO₃: space group Pnma, 20 atoms in the primitive cell, 10.19 Å³ per atom, 7.34 g/cm³", "Neighbours: Sm has 10 O at 2.31 to 2.95 Å [2 more O at 3.07 Å]. Al has 6 O (2 at 1.88 and 4 at 1.89 Å) [AlO₆ octahedron]. O1 has 2 Al at 1.89 Å (158° apart) and 4 Sm (2 at 2.31 to 2.43 and 2 at 2.88 to 2.95 Å). O2 has 2 Al at 1.88 and 1.89 Å (159° apart) and 3 Sm (1 at 2.35, 1 at 2.49 and 1 at 2.63 Å). The shortest Sm–Al distance is 3.08 Å, Sm–Sm 3.65 Å and Al–Al 3.70 Å.", "Formation energy: −3.552 eV per atom, from rhombohedral Sm (space group R-3m), fcc Al (space group Fm-3m) and O₂ molecules.", "Magnetism: no moments. Sm's 4f moment is left out, since its 4f electrons are held in the core.", "r²SCAN had relaxed the crystal to 10.44 Å³ per atom.", "Band gap (HSEsol): 6.26 eV, direct, at Γ. On this structure r²SCAN's gap is 5.32 eV, and direct."]}, "run_times": {"this_calculation": ["The learned potential PET-OMat, first guess at the structure, which DFT may not use (20 atoms): 14 s on 4 vCPUs (AMD EPYC).", "Our DFT code, r²SCAN single point, 4 runs (20 atoms): from 2 s (3×3×3 k-mesh) to 19 s (54 k-points, spin-polarised) on 4 vCPUs (AMD EPYC), summing to 39 s.", "Our DFT code, r²SCAN relaxation (20 atoms, 54 k-points, 7 steps): 19 s on 16 vCPUs (AMD EPYC).", "Our DFT code, HSEsol relaxation (20 atoms, 3×3×3 k-mesh, 6 steps): 2.4 min on 16 vCPUs (AMD EPYC).", "Our DFT code, r²SCAN single point with band energies (20 atoms, 54 k-points, bands at 80 k-points): 4 s on 16 vCPUs (AMD EPYC).", "Our DFT code, r²SCAN single point with band energies, 3 runs (20 atoms, 54 k-points): from 5 s (bands at 7 k-points) to 7 s (bands at 23 k-points) on 4 vCPUs (AMD EPYC), summing to 17 s.", "Our DFT code, HSEsol single point with band energies (20 atoms, 24 k-points, bands at 2 k-points): 29 s on 16 vCPUs (AMD EPYC).", "Together these used 57 vCPU-minutes."]}}